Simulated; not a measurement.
{"material": "ErPt₃ on InGaP₂(110)", "family": "metallic compounds on III–V and II–VI semiconductors", "design": {"semiconductor": "InGaP2", "face": "(110)", "contact": "ErPt3"}, "name": "ErPt₃ on InGaP₂(110)", "semiconductor": "InGaP2", "semiconductor_face": "(110)", "contact": "ErPt3", "contact_structure": "relaxed from COD 1524324", "contact_space_group": "Pm-3m", "spin": "none, so any magnetic order is left out", "terminating_element": null, "segregated_element": null, "method": "Periodic cells of alternating semiconductor and contact, each with two interfaces and its own orientation of the contact, which takes the strain. The learned potential PET-MAD chose each cell's endings and arrangement. Our DFT code then relaxed all but the semiconductor's middle in r²SCAN (PAW, 480 eV). A barrier joins r²SCAN's Fermi level to the bulk's HSE06 band edges through the electrostatic potential in that middle, with spin–orbit coupling in the valence edge. It and the interface energy are means of the cell's two interfaces. The interface energy is against the bulk semiconductor and the strained contact, whose strain energy is the learned potential's, at the chemical potentials given, which are in the middle of any range that is left free, and against the pure element for any added atoms. That with no reservoir has each cell at the potentials that favour it least, of those that the two crystals allow with the difference between the two mixed elements held as given. A relaxation has settled once its forces are under 0.12 eV/Å and the next step promises under 0.03 eV, or once they are under 0.35 eV/Å and two steps have gained under 0.03 eV.", "check_against_measurements": {"summary": "This method failed its comparison with measurements on such contacts. Against 47 published barriers of cleanly laid contacts on III–V crystals, nearly all pure metals and two on an antimony-covered face, it was 0.30 eV off (root mean square), and 0.19 eV too low on average. The difference between two contacts on one crystal was 0.22 eV off, which is worse than the 0.17 eV of predicting none, though the difference between two semiconductors under one metal did beat that. These compounds, the ordered alloys and interface energies are unchecked. So these values are this method's, and aren't known to be a real contact's.", "properties": {}}, "known_limit": "Where our DFT code holds a lanthanide's 4f shell in the core, it uses pslibrary's PAW files with an added f projector. That projector was set by agreement with VASP, so a repeat in VASP isn't wholly independent.", "notes": ["the 4f electrons of Er are held in the core, as for a trivalent atom", "every interface is clean and at 0 K; the search lets the outer 3 to 4 Å of each crystal mix, which for a reactive metal can take up most or all of the contact, as that may be only 11 Å thick", "the search is short and can miss the lowest arrangement, and the barriers have no image lowering or band bending", "the k-mesh is shifted to leave out the zone's centre, so states at a band's very edge aren't sampled; a negative barrier means that the Fermi level lies in the band, and its size is rough", "VASP supplied the band edges' small steps from the k-mesh to the true extrema, and the spin–orbit shift", "the learned potential was given Y in place of Er", "the two mixed elements' chemical potentials differ as the energies of formation of InP and GaP do, or as nearly as the contact allows", "InGaP₂ is an ordered crystal, which stands for the alloy with equal parts"], "caution": "Some of these results are doubtful; see the notes after them.", "electron_barrier_eV": 0.76, "hole_barrier_eV": 0.98, "hse06_band_gap_eV": 1.73, "interface_energy_J_per_m2": -0.01, "interface_energy_with_no_reservoir_J_per_m2": 0.91, "values_are": "means over the cells", "cells_without_a_result": 0, "barrier_standard_error_eV": 0.14, "barrier_standard_error_is": "from the 0.14 eV by which such a contact's cells usually scatter", "chemical_potentials_against_the_elements_eV": {"In": -0.35, "Ga": -0.64, "P": -0.35, "Er": -2.31, "Pt": -0.77}, "cells": [{"contact_face": "(110)", "contact_strains_percent": [-0.7, -1.6], "area_angstrom2": 45.7, "formula": "Er10Ga12In12P28Pt25", "electron_barrier_eV": 0.76, "hole_barrier_eV": 0.98, "interface_energy_J_per_m2": -0.01, "rough_electron_barriers_at_the_semiconductors_upper_and_lower_faces_from_the_field_in_its_middle_eV": [0.64, 0.87], "k_mesh": [4, 4, 1], "largest_force_eV_per_angstrom": 0.09, "relaxation_settled": true, "thickest_mixed_layer_angstrom": 1.2, "contact_atoms": 35, "contact_atoms_over_3.6_angstrom_from_the_semiconductors": 19, "structure_from_the_learned_potential": {"lattice_angstrom": [[4.002, 5.714, 0.0], [-4.002, 5.714, 0.0], [0.387, -2.84, 39.486]], "species": ["Er", "Er", "Pt", "Pt", "Pt", "Pt", "Pt", "Pt", "Pt", "P", "P", "Er", "Er", "P", "P", "In", "In", "P", "P", "Ga", "Ga", "In", "In", "P", "P", "Ga", "P", "Ga", "P", "P", "In", "P", "In", "Ga", "P", "Ga", "P", "P", "In", "P", "In", "Ga", "P", "Ga", "P", "P", "In", "P", "In", "Ga", "P", "Ga", "P", "P", "P", "In", "In", "Ga", "Ga", "P", "P", "Pt", "Pt", "P", "P", "Er", "Er", "Pt", "Pt", "Pt", "Pt", "Er", "Er", "Pt", "Pt", "Pt", "Pt", "Pt", "Pt", "Er", "Er", "Pt", "Pt", "Pt", "Pt", "Pt", "Pt"], "cartesian_positions_angstrom": [[2.007, 7.768, -17.58], [-1.994, 7.758, -17.451], [-1.995, 4.896, -17.442], [2.007, 4.873, -17.442], [-0.012, 0.519, -16.057], [0.026, 6.231, -16.056], [0.005, 3.544, -15.944], [0.007, 9.259, -15.945], [2.004, 7.857, -14.495], [-0.332, 7.667, -14.288], [0.335, 1.952, -14.283], [2.005, 4.939, -14.285], [-1.998, 5.117, -14.251], [0.03, 4.513, -12.054], [-0.015, 10.227, -12.055], [-1.995, 8.462, -11.995], [2.006, 8.55, -11.933], [-1.993, 6.954, -10.005], [2.009, 7.016, -9.969], [0.039, 5.676, -10.014], [-0.024, 11.39, -10.014], [-1.996, 8.563, -8.009], [2.006, 8.59, -7.982], [0.013, 4.407, -8.001], [-0.003, 10.121, -8.001], [4.002, 5.714, -6.003], [-2.001, 7.021, -6.003], [0.0, 5.714, -6.003], [2.001, 7.021, -6.003], [0.0, 10.119, -4.002], [2.001, 2.857, -4.002], [0.0, 4.406, -4.002], [-2.001, 2.857, -4.002], [4.002, 5.714, -2.001], [-2.001, 7.021, -2.001], [0.0, 5.714, -2.001], [2.001, 7.021, -2.001], [0.0, 10.119, 0.0], [2.001, 2.857, 0.0], [0.0, 4.406, 0.0], [-2.001, 2.857, 0.0], [4.002, 5.714, 2.001], [-2.001, 7.021, 2.001], [0.0, 5.714, 2.001], [2.001, 7.021, 2.001], [0.0, 10.119, 4.002], [2.001, 2.857, 4.002], [0.0, 4.406, 4.002], [-2.001, 2.857, 4.002], [4.002, 5.714, 6.003], [-2.001, 7.021, 6.003], [0.0, 5.714, 6.003], [2.001, 7.021, 6.003], [0.004, 10.1, 7.965], [0.004, 4.386, 7.965], [2.014, 8.54, 8.05], [-1.989, 8.539, 8.05], [-0.059, 11.542, 9.803], [-0.059, 5.828, 9.804], [-2.162, 7.13, 10.214], [1.84, 7.13, 10.214], [-1.569, 5.12, 11.663], [2.433, 5.119, 11.662], [0.377, 10.544, 12.838], [0.377, 4.831, 12.838], [-1.619, 8.011, 12.919], [2.383, 8.007, 12.92], [0.387, 6.413, 14.526], [-3.611, 6.412, 14.526], [0.386, 3.39, 14.642], [0.39, 9.104, 14.642], [2.391, 4.941, 16.035], [-1.611, 4.941, 16.048], [-1.611, 7.771, 16.068], [2.391, 7.771, 16.069], [0.394, 9.217, 17.54], [0.388, 3.504, 17.54], [-3.61, 6.34, 17.539], [0.388, 6.34, 17.539], [-1.609, 7.78, 19.033], [2.393, 7.773, 19.037], [2.394, 4.921, 18.997], [-1.609, 4.921, 19.038], [0.384, 6.345, 20.517], [-3.599, 6.345, 20.517], [0.398, 9.207, 20.512], [0.387, 3.493, 20.513]]}, "structure_relaxed_in_r2scan": {"lattice_angstrom": [[4.002, 5.714, 0.0], [-4.002, 5.714, 0.0], [0.371, -2.844, 39.35]], "species": ["Er", "Er", "Pt", "Pt", "Pt", "Pt", "Pt", "Pt", "Pt", "P", "P", "Er", "Er", "P", "P", "In", "In", "P", "P", "Ga", "Ga", "In", "In", "P", "P", "Ga", "P", "Ga", "P", "P", "In", "P", "In", "Ga", "P", "Ga", "P", "P", "In", "P", "In", "Ga", "P", "Ga", "P", "P", "In", "P", "In", "Ga", "P", "Ga", "P", "P", "P", "In", "In", "Ga", "Ga", "P", "P", "Pt", "Pt", "P", "P", "Er", "Er", "Pt", "Pt", "Pt", "Pt", "Er", "Er", "Pt", "Pt", "Pt", "Pt", "Pt", "Pt", "Er", "Er", "Pt", "Pt", "Pt", "Pt", "Pt", "Pt"], "cartesian_positions_angstrom": [[2.001, 7.756, -17.554], [-2.001, 7.755, -17.446], [-2.001, 4.9, -17.4], [2.001, 4.864, -17.412], [-0.022, 0.53, -16.01], [0.021, 6.244, -16.01], [0.006, 3.519, -15.941], [-0.005, 9.233, -15.94], [2.003, 7.781, -14.533], [-0.335, 7.678, -14.258], [0.339, 1.965, -14.258], [2.001, 4.902, -14.307], [-2.002, 5.047, -14.296], [0.018, 4.543, -12.08], [-0.016, 10.256, -12.081], [-2.0, 8.467, -12.001], [2.003, 8.549, -11.965], [-2.0, 6.97, -10.005], [2.003, 7.025, -9.975], [0.03, 5.681, -10.028], [-0.026, 11.394, -10.028], [-1.999, 8.567, -8.018], [2.003, 8.587, -7.994], [0.007, 4.416, -8.0], [-0.004, 10.13, -8.0], [4.002, 5.714, -6.003], [-2.001, 7.021, -6.003], [0.0, 5.714, -6.003], [2.001, 7.021, -6.003], [0.0, 10.119, -4.002], [2.001, 2.857, -4.002], [0.0, 4.406, -4.002], [-2.001, 2.857, -4.002], [4.002, 5.714, -2.001], [-2.001, 7.021, -2.001], [0.0, 5.714, -2.001], [2.001, 7.021, -2.001], [0.0, 10.119, 0.0], [2.001, 2.857, 0.0], [0.0, 4.406, 0.0], [-2.001, 2.857, 0.0], [4.002, 5.714, 2.001], [-2.001, 7.021, 2.001], [0.0, 5.714, 2.001], [2.001, 7.021, 2.001], [0.0, 10.119, 4.002], [2.001, 2.857, 4.002], [0.0, 4.406, 4.002], [-2.001, 2.857, 4.002], [4.002, 5.714, 6.003], [-2.001, 7.021, 6.003], [0.0, 5.714, 6.003], [2.001, 7.021, 6.003], [0.025, 10.107, 7.967], [0.027, 4.392, 7.97], [2.034, 8.539, 8.067], [-1.966, 8.534, 8.07], [-0.015, 11.527, 9.851], [-0.007, 5.813, 9.853], [-2.097, 7.139, 10.248], [1.905, 7.149, 10.243], [-1.573, 5.079, 11.66], [2.424, 5.074, 11.653], [0.374, 10.54, 12.818], [0.382, 4.827, 12.822], [-1.647, 8.0, 12.948], [2.355, 7.98, 12.952], [0.353, 6.395, 14.494], [-3.634, 6.392, 14.494], [0.36, 3.404, 14.609], [0.371, 9.121, 14.607], [2.367, 4.946, 16.056], [-1.633, 4.943, 16.078], [-1.641, 7.778, 16.087], [2.359, 7.776, 16.087], [0.372, 9.221, 17.496], [0.364, 3.507, 17.496], [-3.631, 6.352, 17.499], [0.363, 6.352, 17.502], [-1.632, 7.782, 18.989], [2.37, 7.772, 18.991], [2.371, 4.921, 18.948], [-1.632, 4.919, 18.997], [0.372, 6.351, 20.461], [-3.634, 6.35, 20.461], [0.374, 9.198, 20.453], [0.369, 3.484, 20.452]]}}], "notes_on_the_results": {"notes": ["in cell 1 the two interfaces together are rich in the semiconductor's anions, as the search could choose among a face's endings and add atoms; a real contact with fewer to draw on could have another barrier", "a negative interface energy may mean that the two crystals gain by reacting, or may come from where a free chemical potential was put in its range. The barrier is that of the arrangements found, and another search could give a different one", "the search could add or remove atoms at the chemical potentials given, as if from a reservoir, and the interface energy includes what that gained; had the two crystals been their only source, with pure elements left over or the alloy's proportions shifted, the same cells would give 0.91 J/m², or less if those elements reacted in turn"]}, "run_times": ["structure search with the learned potential PET-MAD, 3 runs (87 to 140 atoms): 482 to 712 s each on 16 vCPUs (AMD EPYC).", "r²SCAN relaxation in our DFT code (87 atoms): 47 s on 16 vCPUs (AMD EPYC).", "r²SCAN single point in our DFT code (87 atoms): 473 s on 16 vCPUs (Intel Xeon)."]}